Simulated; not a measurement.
{"formula": "CaSiO3", "space_group": "P2_1/c", "property": "point defect", "of": {"defect": "O vacancy", "site": ["O", "4e", 0.2369, 0.6278, 0.0099]}, "method": {"name": "DD-RSH-CAM supercell at one k-point, with the atoms held where r²SCAN left them after a search in PBEsol, and corrected for its size", "program": "VASP 6.6.1, with our DFT code for the band gap and the permittivities, and pydefect 0.10.1 for the correction", "known_error": "Seven anion vacancies' levels were 0.2 eV from measured ones on average."}, "notes": ["Only the nearest neighbours are listed, so longer bonds may be left out.", "In our tests on nine oxides of Zn, Cd or main-group metals, DD-RSH-CAM's gap was always wider than the measured one, by 0.7 eV on average. So this gap may be too wide, and levels may lie nearer one edge or both than is given.", "The remaining notes are on the crystal's structure and ground state.", "The gap in r²SCAN is typically 20 to 30% too narrow, by our tests."], "caution": "Some of these results are doubtful; see the notes after them.", "values": {"host_band_gap_eV": 9.12, "stable_charges": [2, 0, -1], "transition_levels": [{"charges": "+2/0", "above_valence_band_eV": 5.19, "below_conduction_band_eV": 3.93}, {"charges": "0/-1", "above_valence_band_eV": 8.51, "below_conduction_band_eV": 0.61}]}, "structure": {"cell": {"a": 7.075, "b": 7.32, "c": 15.417, "beta": 95.51}, "sites": [["Ca", "4e", 0.0289, 0.1246, 0.2527], ["Ca", "4e", 0.2601, 0.6266, 0.5998], ["Ca", "4e", 0.2632, 0.1218, 0.602], ["Si", "4e", 0.2306, 0.1584, 0.9075], ["Si", "4e", 0.2306, 0.5924, 0.9076], ["Si", "4e", 0.4434, 0.6238, 0.3015], ["O", "4e", 0.0346, 0.6392, 0.8494], ["O", "4e", 0.0358, 0.1124, 0.8479], ["O", "4e", 0.2337, 0.1223, 0.0092], ["O", "4e", 0.2369, 0.6278, 0.0099], ["O", "4e", 0.2725, 0.1242, 0.39], ["O", "4e", 0.2997, 0.6238, 0.2144], ["O", "4e", 0.3299, 0.1253, 0.201], ["O", "4e", 0.4063, 0.6967, 0.8644], ["O", "4e", 0.4076, 0.0556, 0.8642]], "relaxed_in": "r²SCAN", "starting_structure": "a measured one from the Crystallography Open Database"}, "ground_state": {"method": "r²SCAN", "program": "our DFT code", "energy_above_hull_meV_per_atom": 0, "magnetic_order": "none"}, "notes_on_the_results": {"notes": ["Charges from +2 to −2 were calculated, in a supercell of 120 atoms whose images lie 10.2 Å apart. There, at one mean-value k-point, away from Γ, VASP relaxed twelve defect structures with PBEsol, and then, with r²SCAN, the best at each charge that the defect held. A relaxation stops, often at its first step in the second functional, once it is predicted to gain under 4 meV more in the first or 8 meV in the second, and that gain is counted. One that runs out of steps may have up to 50 meV left. The size correction (after Kumagai and Oba) uses a static permittivity of 6.8 to 7.3 by axis. Of three sites it is on the one that is lowest at a charge of +2, by 0.57 and 2.52 eV in PBEsol. Its other charges were started only there, and on another site its levels may differ. Of the nine sites that O has, only three were calculated.", "VASP then ran DD-RSH-CAM on five of the defect's structures and on the perfect cell, with the atoms held. Those are the states that were stable in r²SCAN or might become so, and the hybrid hasn't tested any other charge. The valence-band top is the perfect cell's highest level, moved by r²SCAN's step from its k-point to the true top, and the gap of 9.1 eV is DD-RSH-CAM's by our DFT code. DD-RSH-CAM's share of exact exchange falls from 100% at short range to 37% at long range, which is the inverse of the crystal's electronic permittivity, and is half way between at 0.3 Å.", "As the Fermi level rises through the gap, the defect's charge goes from +2 to 0, then −1. (+2/0) lies 5.19 eV above the valence-band top and 3.93 eV below the conduction-band bottom. It takes more than one electron at once (negative U), and there the charge +1 lies 0.62 eV higher. (0/−1) lies 8.51 eV above the valence-band top and 0.61 eV below the conduction-band bottom.", "Counting from the valence-band top, the study from r²SCAN's energies, in HSE06's gap of 6.7 eV, has (+2/0) at 3.44 eV; (0/−1) at 6.50 eV. That puts (+2/0) 3.27 eV and (0/−1) 0.21 eV below HSE06's conduction-band bottom.", "At a charge of +2, one Si atom nearby moves 1.3 Å away from the site, and then has 4 O at 1.60 to 1.73 Å. At a charge of 0, its nearest Si (at first 1.60 Å away) moves about 0.2 Å inwards. At a charge of −1, with one unpaired electron and 46% of the atoms' spin on two Ca and one O, its nearest Si (at first 1.60 Å away) moves about 0.25 Å inwards.", "At a charge of −1, DD-RSH-CAM leaves a force of 1.2 eV/Å, net of any in the perfect cell, on an atom, so that state might gain up to some tenths of an eV by relaxing."]}, "run_times": {"this_property": ["Our DFT code, r²SCAN DFPT permittivity and Born charges with their ground state (60 atoms, 18 k-points, further k-points of its own for the field's response): 50 s on 16 vCPUs (AMD EPYC).", "Our DFT code, RPA@r²SCAN dielectric matrix at one q-point with its ground state (60 atoms, 2 k-points, 3,315 empty bands, 100 eV screening cutoff): 8.2 min on 16 vCPUs (AMD EPYC).", "Our DFT code, DD-RSH-CAM single point (60 atoms, 8 k-points): 3.6 min on 32 vCPUs (AMD EPYC).", "Our DFT code, DD-RSH-CAM's screened stand-in single point with band energies (60 atoms, 8 k-points, bands at 1 k-point): 3.6 min on 32 vCPUs (AMD EPYC).", "Our DFT code, r²SCAN single point (60 atoms, 18 k-points): 12 s on 16 vCPUs (AMD EPYC).", "Our DFT code, HSE06 single point with band energies (60 atoms, 8 k-points, bands at 1 k-point): 2.9 min on 32 vCPUs (AMD EPYC).", "Our DFT code, r²SCAN single point with band energies (60 atoms, 24 k-points, bands at 4 k-points): 21 s on 16 vCPUs (AMD EPYC).", "Our DFT code, r²SCAN DFPT Γ-point phonons, permittivity and Born charges with their ground state (60 atoms, 18 k-points, further k-points of its own for the field's response): 5.3 min on 16 vCPUs (AMD EPYC).", "pydefect, finite-size charge corrections, 18 runs: 2 to 3 s each on 4 vCPUs, summing to 50 s.", "Its runs, timed or not, include those on the perfect crystal, and the semilocal search for the defect's structures."]}}